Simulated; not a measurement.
{"formula": "Sr3Ga3SbSi2O14", "space_group": "P321", "property": "surface energy and band edges", "of": {"face": "(0 1 -1 1)", "terminations": ["O, with O at 0.14 Å, Ga at 0.74 Å, SrO at 0.98 Å, O at 1.33 Å and Ga at 1.78 Å beneath it as cut", "O, with SrO at 0.98 Å and Ga at 1.78 Å beneath it as cut"]}, "method": {"name": "r²SCAN on a slab", "program": "dft"}, "notes": ["The cut isn't flat, but goes round some atoms.", "The cut breaks 15.1 Sr–O (2.52 to 2.92 Å), 4.1 Sb–O (1.98 Å) and 1.4 Ga–O (1.86 Å) bonds per nm², for the two new faces together.", "The slab's two sides differ, so its energy and stress are their means, and any pair of numbers is in the order of the terminations.", "The slab is bare and stoichiometric. A learned potential (PET-OMat) chose its cut.", "The values leave out spin–orbit coupling.", "The remaining notes are on the crystal's structure and ground state.", "The gap in r²SCAN is typically 20 to 30% too narrow, by our tests."], "caution": "Some of these results are doubtful; see the notes after them.", "values": {"mean_surface_energy_J_per_m2": null, "ionisation_energy_eV": null, "electron_affinity_eV": null}, "structure": {"cell": {"a": 8.286, "c": 5.091}, "sites": [["Sr", "3e", 0.4324, 0, 0], ["Ga", "3f", 0.7493, 0, 0.5], ["Sb", "1a", 0, 0, 0], ["Si", "2d", "1/3", "2/3", 0.4674], ["O", "2d", "1/3", "2/3", 0.7812], ["O", "6g", 0.094, 0.2223, 0.7711], ["O", "6g", 0.1681, 0.6952, 0.3348]], "relaxed_in": "r²SCAN", "starting_structure": "a calculated one from the Materials Cloud three-dimensional crystals database, as copied in the data set Massive Atomic Diversity", "slab": {"atoms": 115, "thickness_A": 20.8, "surface_cell": {"a": 8.29, "b": 9.72, "gamma": 115.2}}}, "ground_state": {"method": "r²SCAN", "program": "dft", "energy_above_hull_meV_per_atom": 0, "magnetic_order": "none"}, "notes_on_the_results": {"notes": ["As cut, the slab has an electric field inside, from a polar cut or from charge that passes between its sides, and it wasn't relaxed. Another termination of this face needn't have one. Such a field tilts a slab's levels, and makes its energy depend on its thickness. So its figures are unreliable, and none is given as a value."], "on_the_method": {"known_error": "None applies, since it gives no value."}}, "run_times": {"this_property": ["The learned potential PET-OMat, first guess at the structure, which DFT may not use (23 atoms): 8 s on 4 vCPUs (AMD EPYC).", "The learned potential PET-OMat, screening and relaxations of candidate slabs, 5 runs (at most 128 atoms): from 1.9 min (1 face) to 9.5 min (13 faces) on 16 vCPUs, summing to 20 min.", "r²SCAN relaxation in a fixed cell, 5 runs (cell with vacuum): from 44 s (46 atoms, 8 k-points, 9 steps) to 5.1 min (115 atoms, 24 k-points, 8 steps) on 16 vCPUs (AMD EPYC), summing to 9.8 min.", "r²SCAN single point, 21 runs: from 26 s (46 atoms, 12 k-points, cell with vacuum) to 10 min (138 atoms, 36 k-points, cell with vacuum) on 16 vCPUs (AMD EPYC), summing to 70 min.", "r²SCAN single point, 6 runs: from 18 s (23 atoms, 48 k-points) to 48 s (46 atoms, 6 k-points, cell with vacuum) on 4 vCPUs (AMD EPYC), summing to 3.5 min.", "r²SCAN single point with band energies (69 atoms, 12 k-points, bands at 22 k-points, cell with vacuum): 3.2 min on 16 vCPUs (AMD EPYC).", "r²SCAN single point with band energies (23 atoms, 36 k-points, bands at 1 k-point): 22 s on 4 vCPUs (AMD EPYC).", "HSE06 single point with band energies (23 atoms, 36 k-points, bands at 2 k-points): 54 s on 16 vCPUs (AMD EPYC).", "HSE06 single point (46 atoms, 6 k-points, cell with vacuum): 11 min on 16 vCPUs (AMD EPYC).", "HSE06 single point (69 atoms, 8 k-points, cell with vacuum): 59 min on 32 vCPUs (AMD EPYC).", "Together these used 62 vCPU-hours.", "These runs were for 7 cuts of its faces together."]}}